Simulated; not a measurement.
{"formula": "Fe8N", "space_group": "I4/mmm", "property": "magnetocrystalline anisotropy and orbital moments", "method": {"name": "r²SCAN with spin–orbit coupling, in the projected form, by second variation, summed by tetrahedra, without the spins' canting", "program": "dft", "known_error": "On 20 ferromagnetic metals in our tests, given their measured structures and orders, it had the measured easy direction for 16 and the anisotropy constant within a factor of two for 10, but another order can reverse its sign. r²SCAN has no unique form for spins that can tilt. On 60 random magnets with small cells, in the DFT code but with smearing, older PAW data and coarser k-meshes, the spin–orbit part in its multicollinear form, which we trust less, differed from the projected form's by a median of 21%, and had the other sign for 6."}, "notes": ["These values belong to the calculated collinear order, which may well not be the real one, and another order would have others.", "Spin–orbit coupling is added to the collinear state by second variation. In r²SCAN the spin moments within atomic spheres are Fe1 3.02, Fe2 2.40, Fe3 2.56, N −0.03 μB.", "The anisotropy field is 2K/M, the magnetic hardness is √(K/μ₀M²), and the bound on the energy product is for a coercivity as large as that field.", "The anisotropy is for 0 K, and includes the dipolar energy. We haven't tested the orbital moments against measurements.", "An element's sites are numbered as they come in the structure.", "The remaining notes are on the crystal's structure and ground state.", "r²SCAN can give a metal moments that are too large, or that the real one lacks, and can choose the wrong order."], "values": {"anisotropy_constant_MJ_per_m3": 0.64, "anisotropy_energy_meV_per_magnetic_atom": 0.051, "easy_axis": "c", "direction_is_clear_of_the_k_point_error": true, "anisotropy_field_T": 0.67, "magnetic_hardness_parameter": 0.37, "bound_on_the_energy_product_kJ_per_m3": 934, "spin_magnetisation_T": 2.43, "orbital_moments_μB": {"spins along c": {"Fe1": 0.055, "Fe2": 0.057, "Fe3": 0.046, "N": -0.003}, "spins along a": {"Fe1": 0.052, "Fe2": 0.05, "Fe3": 0.053, "N": -0.005}}}, "measured": ["Measured: magnetic anisotropy constant 1.6 MJ/m³ (tetragonal, 298 K).", "Measured: magnetic anisotropy constant 1 MJ/m³ (298 K).", "Measured: saturation magnetisation 2.41 T (298 K).", "Measured: saturation magnetisation 2.3 T (α'', bulk material).", "Measured: saturation magnetisation 2.3 T (α'', 4.2 K)."], "structure": {"cell": {"a": 5.72, "c": 6.172}, "sites": [["Fe", "4d", 0, 0.5, 0.25], ["Fe", "4e", 0, 0, 0.2986], ["Fe", "8h", 0.2409, 0.2409, 0], ["N", "2a", 0, 0, 0]], "relaxed_in": "r²SCAN", "starting_structure": "a calculated one from the Materials Project"}, "ground_state": {"method": "r²SCAN", "program": "dft", "energy_above_hull_meV_per_atom": 0, "magnetic_order": "ferromagnetic"}, "notes_on_the_results": {"notes": ["The easy axis is c. Spins at right angles to it, along a, cost 0.051 meV per magnetic atom more, so K = 0.64 MJ/m³, to within about 0.03 from the k-points and how they are summed.", "In meV per magnetic atom, the energy along a less that along c is made of +0.056 from spin–orbit coupling in second variation with smearing, −0.005 from removing the smearing and +0.000 from the dipolar fields between the atoms (without a sample's shape). Half the change in each element's spin–orbit energy is Fe +0.057, N −0.001. That splits what two elements cause together equally between them, and would add up to the first part if second order were exact.", "Orbital moments are means over a site's atoms, projected on orthogonalised (Löwdin) atomic orbitals, in second variation, and positive where parallel to the atom's spin.", "The dipolar part is summed over the spin density of the run without spin–orbit coupling. It leaves out each atom's field on itself, taking an atom to be all the points that lie nearest to it.", "In its projected form, r²SCAN sees the spin density only along the direction that is being tested, so a tilt of the spins away from that direction has no exchange field. Symmetry lets the spins cant when they lie along some of these directions. The projected form leaves out the energy of that canting, which can exceed the whole anisotropy, and reverse its sign.", "The finest k-mesh has 3,456 points. The directions' energies are summed on it by tetrahedra, which have no smearing but converge more slowly with the k-mesh. The density, the spin and orbital moments and the elements' shares have a Gaussian smearing of 0.1 eV. The PAW data and the cutoff, of 561 eV, are the defaults of the DFT code."]}, "run_times": {"this_property": ["r²SCAN single point (9 atoms, 432 k-points, spin-polarised): 31 s on 4 vCPUs (Intel Xeon).", "NumPy and SciPy, dipolar sum over the spin density: 7 s on 4 vCPUs (Intel Xeon).", "r²SCAN single point with force-theorem magnetic anisotropy, continued from the converged state (9 atoms, 432 k-points, 3,456-point k-mesh for the non-self-consistent bands, spin-polarised): 5.8 min on 4 vCPUs (Intel Xeon).", "Together these used 26 vCPU-minutes."]}}